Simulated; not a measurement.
{"formula": "FeV3O8", "space_group": "P-1", "property": "refractive index and optical absorption", "method": {"name": "r²SCAN+U by independent particles, moved to HSE06's gap, without excitons, local fields, phonons or spin–orbit coupling", "program": "dft", "known_error": "We have no test on magnets, and in our tests on 54 other crystals with direct gaps over 1.2 eV, it missed the refractive index measured below the gap by 3% on average."}, "notes": ["HSE06 can hold up moments and open a false gap in a compound that is really a metal, as many with one d electron or a mixed valence are.", "The onsets share the error of HSE06's gap. In our tests on 44 magnetic insulators of 3d metals, HSE06 missed the measured gap, mostly an edge of absorption, by 0.7 eV on average, and was usually too wide.", "The remaining notes are on the crystal's structure and ground state.", "In our tests on oxides, the gap in r²SCAN with a U missed measured ones by 0.5 eV on average, and was about as often too wide as too narrow.", "r²SCAN+U can choose the wrong magnetic order, or give one to a crystal that really has none."], "caution": "Some of these results are doubtful; see the notes after them.", "values": {"refractive_index_at_long_wavelengths": 2.42, "electronic_permittivity": 5.86, "refractive_index_at_589_nm": 2.66, "refractive_index_at_589_nm_by_polarisation": {"at 18° from c": 2.52, "at 18° from b": 2.6, "at 38° from a": 2.85}, "birefringence_at_long_wavelengths": 0.239, "birefringence_at_589_nm": 0.333, "abbe_number": null, "onset_of_direct_absorption_at_1_per_μm_eV": 2.37, "onset_above_band_gap_eV": 0.07, "onset_of_direct_absorption_at_10_per_μm_eV": 2.81, "direct_absorption_at_589_nm_per_μm": 0, "efficiency_of_an_ideal_solar_cell_0.5_μm_thick_by_direct_absorption_percent": 14.4}, "structure": {"cell": {"a": 6.271, "b": 7.445, "c": 7.462, "alpha": 60.14, "beta": 67.25, "gamma": 84.9}, "sites": [["Fe", "2i", 0.0911, 0.2969, 0.0067], ["V", "2i", 0.0892, 0.7913, 0.4923], ["V", "2i", 0.3069, 0.0603, 0.6674], ["V", "2i", 0.3056, 0.5563, 0.154], ["O", "2i", 0.0077, 0.052, 0.3039], ["O", "2i", 0.0066, 0.5549, 0.7954], ["O", "2i", 0.2175, 0.6868, 0.3252], ["O", "2i", 0.2339, 0.2789, 0.4222], ["O", "2i", 0.2374, 0.1837, 0.8116], ["O", "2i", 0.2441, 0.7926, 0.9093], ["O", "2i", 0.3956, 0.408, 0.9554], ["O", "2i", 0.3948, 0.8999, 0.4539]], "relaxed_in": "r²SCAN+U (U = 2.5 eV on Fe and 1 eV on V)", "starting_structure": "a calculated one from the Alexandria database"}, "ground_state": {"method": "r²SCAN+U", "program": "dft", "energy_above_hull_meV_per_atom": 18, "magnetic_order": "antiferromagnetic"}, "notes_on_the_results": {"notes": ["Every transition is moved up by 1.33 eV, which makes the least direct gap 2.37 eV, as in HSE06. The band gap in HSE06 is 2.29 eV, and without phonons nothing is absorbed between the two.", "The transition across r²SCAN+U's least direct gap is weak: its Kane energy 2|p|²/m is 0.05 eV, as a mean over polarisations. That is summed over the 2 transitions within about 0.03 eV of the lowest. The first transition at that point whose mean Kane energy is 1 eV or more lies 2.97 eV higher.", "Some polarisation reaches 1 per μm at 2.37 eV, and at 2.53 eV all of them do, a spread of 0.16 eV. The first polarisation lies at 37° from a and the last at 29° from b, 87° apart.", "Up to 9 eV, the mean ε₂, smoothed by 0.1 eV, has peaks of 4.0 at 3.2 eV and 7.0 at 5.4 eV.", "The mean index rises by 0.3826 from 656 to 486 nm, for an Abbe number of 4.4, which doesn't count, since the crystal absorbs at or near those wavelengths.", "Sunlight (AM1.5G) offers 9.1 mA/cm² above the band gap of 2.29 eV, of which a film 500 nm thick on a mirror, with no reflection at its front, absorbs 7.8 by direct transitions. With only the radiative loss of a perfect absorber with that gap, a film's efficiency would be 14.4%. That is as uncertain as the absorption near the edge.", "The shift exceeds the gap that it corrects, so the strength of the absorption near the edge is uncertain. Where that absorption is strong, the index is uncertain too, even at long wavelengths. In a magnet one shift for all transitions is crude, and those within an ion's own shell, which colour many such crystals, are missing."]}, "run_times": {"this_property": ["HSE06 single point with band energies (48 atoms, 18 k-points, bands at 6 k-points, spin-polarised): 1.7 min on 32 vCPUs (AMD EPYC).", "r²SCAN+U single point with independent-particle optics (48 atoms, 75 k-points, 413 bands, k·p interpolation between the k-points, spin-polarised): 6.6 min on 16 vCPUs (AMD EPYC).", "r²SCAN+U single point with independent-particle optics (48 atoms, 75 k-points, 1 k-point for the optics, 139 empty bands, spin-polarised): 4.9 min on 16 vCPUs (AMD EPYC).", "Together these used 4.0 vCPU-hours."]}}